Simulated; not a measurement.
{"series": "CH3* → CH2* + H* on CsCl-type RuSi(110)", "what_changes": "the layer that covers the face", "about": "These values are gathered from the members' own records, and the series may have further members that aren't given here. A pair of members is compared in the methods that have both. The methods disagree on it if two put it in opposite orders, each by more than any stated margin, and it's otherwise too close to tell if one is within that margin. Signs are counted likewise. A percentage is null where the mean size is within the margin. Agreement between methods doesn't show that they're right.", "quantities": [{"quantity": "the top above the reactants, in eV", "methods_and_checks": ["Plane-wave PAW DFT. rev-vdW-DF2 made the structures and vibrations, from starts that learned potentials proposed, and r²SCAN+rVV10, optB88-vdW and RPBE are single points on those structures. optB88-vdW is close kin to rev-vdW-DF2, so their agreement shows little. RPBE has no dispersion, so it binds large fragments too weakly, to the slab and to each other. A star marks what is adsorbed. Energies are electronic, with no zero-point energy unless they say so. PET-MAD ran with D3 dispersion. A covered cell keeps its whole layer, and no barrier to getting through that is counted. Against 15 barriers of small molecules on Ru, Rh, Ir and NiAl, derived from measurements (three are those of functionals that match molecular beams, one of them RPBE), the mean absolute error was 0.41 eV (46% of the mean size) in rev-vdW-DF2, 0.50 (55%) in r²SCAN+rVV10, 0.35 (39%) in optB88-vdW and 0.16 (18%) in RPBE. On average rev-vdW-DF2 put the 7 from the gas 0.56 eV (77%) too low, the 5 splittings on the surface 0.29 eV (31%) too low and the 3 recombinations 0.28 eV (22%) too high. In rev-vdW-DF2, 29 differences between them of over 0.2 eV (0.87 on average) were 58% off, and 86% had the right sign. So rev-vdW-DF2 missed our pass mark (0.2 eV and 25%, with differences under 50% off and 85% right in sign). RPBE met it. Trends between faces are barely tested. No measured case had a halogen, a precursor or a large ligand, or was on Mo or a silicide. That check is of clean faces. Among spectators only two values were checked, water's binding among O on Ru and CO's barrier to burning among O on Rh (with 0.44 of a layer, against the measured 0.5), and the mean absolute error was 0.18 eV (20% of the mean size) in rev-vdW-DF2, 0.33 (37%) in r²SCAN+rVV10, 0.18 (21%) in optB88-vdW and 0.27 (30%) in RPBE. These are too few for a pass."], "members": [{"member": "none", "rev-vdW-DF2": 0.7, "r²SCAN+rVV10": 0.63, "optB88-vdW": 0.82, "RPBE": 0.94}, {"member": "CH3*, 8 in the cell, or 8.2 a nm²", "note": "Its own record lists doubts. ", "rev-vdW-DF2": 0.34, "r²SCAN+rVV10": 0.32, "optB88-vdW": 0.41, "RPBE": 0.46}], "agreement": {"margin": 0.05, "all methods but RPBE": {"on_each_member's_sign": {"agree": 2, "disagree": 0}, "on_each_pair's_order": {"agree": 1, "disagree": 0}}, "all methods": {"on_each_member's_sign": {"agree": 2, "disagree": 0}, "on_each_pair's_order": {"agree": 1, "disagree": 0}}, "r²SCAN+rVV10 against rev-vdW-DF2": {"on_each_member's_sign": {"agree": 2, "disagree": 0}, "on_each_pair's_order": {"agree": 1, "disagree": 0}, "mean_difference": -0.045, "mean_absolute_difference_as_percent_of_the_mean_size": 8.7, "mean_absolute_difference_in_changes_between_members_as_percent_of_their_mean_size": 13.9}, "optB88-vdW against rev-vdW-DF2": {"on_each_member's_sign": {"agree": 2, "disagree": 0}, "on_each_pair's_order": {"agree": 1, "disagree": 0}, "mean_difference": 0.095, "mean_absolute_difference_as_percent_of_the_mean_size": 18.3, "mean_absolute_difference_in_changes_between_members_as_percent_of_their_mean_size": 13.9}, "RPBE against rev-vdW-DF2": {"on_each_member's_sign": {"agree": 2, "disagree": 0}, "on_each_pair's_order": {"agree": 1, "disagree": 0}, "mean_difference": 0.18, "mean_absolute_difference_as_percent_of_the_mean_size": 34.6, "mean_absolute_difference_in_changes_between_members_as_percent_of_their_mean_size": 33.3}}}]}